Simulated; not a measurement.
{"formula": "TiMn6Sn6", "space_group": "P6/mmm", "property": "Bader charges", "method": {"name": "r²SCAN, with Bader's analysis of the density", "program": "our DFT code", "known_error": "In our tests on over 100 crystals, our DFT code's and VASP's mean charges of an element differed by 0.01 e in the median, and by about 0.3 e at most, in perchlorates, where our DFT code's match a calculation with all the electrons."}, "notes": ["Sites are numbered by element in the order of the structure's list, and are given only where an element's atoms differ by 0.05 e or more.", "A Bader charge is not an oxidation state: in a salt it's usually smaller, and in an alloy it also counts how the atoms share the space.", "Our own script averages the atoms' charges, and gives any maximum of the density on a bond between two like atoms of a non-metal or metalloid to those atoms.", "Electrons between the atoms, as in an electride, count as an atom's unless the density has a maximum there.", "The values leave out spin–orbit coupling.", "The remaining notes are on the crystal's structure and ground state.", "r²SCAN puts grey tin, the reference for Sn, about 0.1 eV per atom too far below white tin, the metal (against the real difference in Mehl et al., arXiv:2010.07168). So a metal's formation energy can be about 0.1 eV too high for each Sn atom, as our fit to measured intermetallics also finds, with a wide scatter. That changes its energy above the hull only where elemental Sn is a competing phase.", "r²SCAN can give a metal moments that are too large, or that the real one lacks, and can choose the wrong order.", "r²SCAN's large moments on Mn made several metals' volumes over 5% too large in our tests."], "caution": "The crystal's structure or ground state is in some doubt; see the notes after the results.", "structure": {"cell": {"a": 5.522, "c": 9.112}, "sites": [["Ti", "1a", 0, 0, 0], ["Mn", "6i", 0.5, 0, 0.2456], ["Sn", "2c", "1/3", "2/3", 0], ["Sn", "2d", "1/3", "2/3", 0.5], ["Sn", "2e", 0, 0, 0.3201]], "relaxed_in": "r²SCAN", "starting_structure": "a guess, made by putting other elements into another crystal's structure, and relaxing or resizing it with learned potentials"}, "values": {"mean_charges_e": {"Ti": 1.2, "Mn": 0.28, "Sn": -0.48}, "charges_of_unlike_sites_e": {"Sn1": -0.71, "Sn2": -0.21, "Sn3": -0.52}, "mean_basin_volumes_Å3": {"Ti": 13.8, "Mn": 13.6, "Sn": 24.2}}, "ground_state": {"method": "r²SCAN", "program": "our DFT code", "energy_above_hull_meV_per_atom": 44, "magnetic_order": "antiferromagnetic", "kind_of_order_is_decided_in_this_method": false}, "notes_on_the_results": {"notes": ["The remaining notes are on the crystal's structure and ground state.", "The magnetic order is undecided, since the lowest states are too close to rank with confidence."]}, "run_times": {"this_property": ["Our DFT code, r²SCAN single point with Bader charges (26 atoms, 243 k-points, spin-polarised): 74 s on 16 vCPUs (AMD EPYC)."]}}